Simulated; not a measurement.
{"formula": "AgAu3", "space_group": "Pm-3m", "property": "relaxed structure and formation energy", "method": {"name": "r²SCAN", "program": "dft", "known_error": "On alloys and other crystals with few anions or none in our tests, it missed measured formation enthalpies by 0.05 eV per atom and volumes by 1.5% on average. Its competing phases and elements may have used any of our builds. Put on one zero, their energies agreed within 0.13 meV per atom in nine of ten, but about one magnetic run in fifty ended in another state."}, "notes": ["A learned potential took the relaxation's first steps, and DFT finished it. No distortion of lower symmetry was looked for, except any that an order of spins or orbitals brings, so the crystal may be unstable against one.", "The values with spin–orbit coupling rest on a further run, with no atom moved. All the others leave it out.", "The hull is built from a list of measured and predicted phases of these elements, in the same method. Most of those were relaxed by a learned potential and then loosely by DFT, which in a few left the potential's cell as it was.", "In our tests the cohesive energies of 22 transition metals missed by 0.4 eV per atom on average, and a compound carries its elements' errors in proportion.", "The states at the Fermi level are averaged over about 0.1 eV.", "The formation energy is relative to fcc Ag and fcc Au.", "The relaxed crystal is itself among the listed phases, one from the Materials Project."], "values": {"formation_energy_eV_per_atom": -0.06, "energy_above_hull_meV_per_atom": 0, "cohesive_energy_eV_per_atom": 3.34, "band_gap_eV": 0.0, "states_at_fermi_level_per_eV_per_atom": 0.27, "unenhanced_sommerfeld_coefficient_mJ_per_K2_per_mol_of_atoms": 0.64, "density_g_per_cm3": 16.64, "volume_Å3_per_atom": 17.44, "magnetic_order": "none", "formation_energy_with_spin_orbit_eV_per_atom": -0.058, "band_gap_with_spin_orbit_eV": 0.0, "states_at_fermi_level_with_spin_orbit_per_eV_per_atom": 0.27, "dimensions_of_bonding": 3, "is_polar": false, "nearest_neighbours_Å": {"Ag–Au": 2.91}, "neighbours": {"Ag": "12 Au at 2.91 Å [cuboctahedron]", "Au": "4 Ag at 2.91 Å and 8 Au at 2.91 Å [cuboctahedron]"}, "lowest_mixture_of_other_formulas": [{"formula": "Ag3Au8", "space_group": "C2/m", "share_of_atoms": 0.688, "formation_energy_eV_per_atom": -0.058, "structure_is_from": "Alexandria"}, {"formula": "AgAu4", "space_group": "I4/m", "share_of_atoms": 0.312, "formation_energy_eV_per_atom": -0.044, "structure_is_from": "Alexandria"}], "energy_above_that_mixture_meV_per_atom": -6}, "structure": {"cell": {"a": 4.116}, "sites": [["Ag", "1a", 0, 0, 0], ["Au", "3c", 0, 0.5, 0.5]], "relaxed_in": "r²SCAN", "before_relaxation": {"source": "a calculated one from the Materials Project", "space_group": "Pm-3m", "cell": {"a": 4.122}, "sites": [["Ag", "1a", 0, 0, 0], ["Au", "3c", 0, 0.5, 0.5]]}}, "notes_on_the_results": {"notes": ["Another structure of this formula, one from the Materials Project in space group I4/mmm, lies 6 meV per atom above the crystal.", "No lower state came from starting with parallel spins.", "Its electrons could fill whole bands, but these overlap the next by at least 1.92 eV."]}, "run_times": {"relaxation_and_ground_state": ["The learned potential PET-MAD, first guess at the structure, which DFT may not use (4 atoms): 13 s on 4 vCPUs (AMD EPYC).", "r²SCAN single point, 4 runs (4 atoms): from 3 s (500 k-points, spin-polarised, light settings) to 6 s (128 k-points, spin-polarised) on 4 vCPUs, summing to 17 s.", "r²SCAN relaxation, 2 runs (4 atoms, 5 steps): 4 s (9×9×9 k-mesh) and 9 s (3,456 k-points) on 4 vCPUs (AMD EPYC).", "r²SCAN single point with band energies (4 atoms, 686 k-points, bands at 118 k-points): 9 s on 4 vCPUs (Intel Xeon Platinum 8259CL).", "r²SCAN single point with density of states (4 atoms, 2,048 k-points): 5 s on 4 vCPUs (AMD EPYC).", "r²SCAN+SOC single point with density of states (4 atoms, 2,048 k-points): 10 s on 16 vCPUs (Intel Xeon).", "Together these used 6.5 vCPU-minutes."]}}